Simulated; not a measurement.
{"fragment": "CHCC", "formula": "C3H", "face": "Al₃Sc(111)", "about": "Part of a network of reactions for the thermal atomic layer deposition of Al3Sc on itself. The slab was cut from the crystal at rev-vdW-DF2's lattice (a = 4.094 Å), and is 7.3 Å thick, with its lowest 50% of atoms held and Al and Sc outermost. In rev-vdW-DF2 it had the lowest surface energy of 9 endings of 5 low-index faces that aren't polar, each in its smallest cell, at chemical potentials midway between those of the film's equilibria with its two neighbouring solids. In rev-vdW-DF2's tests of this slab with Cl, CO and an adatom, a finer k-mesh than the energies' moved an energy of adsorption by up to 0.03 eV (2.3%), a wider cell (where the site was the same) by 0.04 eV (2.8%), and more held layers by 0.11 eV (7.6%), where the percentages are of those energies' mean size.", "method": "Plane-wave PAW DFT. rev-vdW-DF2 made the structures and vibrations, from starts that learned potentials proposed, and r²SCAN+rVV10, optB88-vdW and RPBE are single points on those structures. optB88-vdW is close kin to rev-vdW-DF2, so their agreement shows little, and RPBE has no dispersion, so it binds large fragments too weakly. A star marks what is adsorbed. Each fragment is alone in its cell on a clean face, where a film that grows is crowded and rough. Energies are electronic, with no zero-point energy unless they say so. The slab is Al48Sc16, with its lowest 32 atoms held, in a cell of 1.16 nm² by 22.5 Å, with a dipole correction. Its k-mesh is 2×2 shifted for structures and 3×3 shifted for energies, which are extrapolated from a Gaussian smearing of 0.2 eV. Each energy had a search for lower electronic states. rev-vdW-DF2's also tested for a magnet, and the other methods have spin only where it found one. Free molecules and solids were relaxed in rev-vdW-DF2 too, in cells and meshes of their own, and each method has one cutoff for them and the slab. Atoms count as bonded within 1.22 times the sum of their covalent radii plus 0.1 Å, and hollows of different stacking aren't told apart. Wavenumbers are with the slab held still, so by the reduced mass the stretch of a bond to one of its atoms is too low, by up to about half where that atom is much the lighter.", "search": "The learned potential PET-MAD relaxed 112 starts, which were made by docking it at random sites. It then tried 64 changes to the lowest. Another learned potential relaxed 144 more starts. DFT relaxed 5 of the proposed structures.", "known_errors": ["Against 9 binding energies of H, O and small molecules on Ru, Rh and Ir, derived from measurements, the mean absolute error was 0.33 eV (29% of the mean size) in rev-vdW-DF2, 0.49 (43%) in r²SCAN+rVV10, 0.33 (29%) in optB88-vdW and 0.29 (25%) in RPBE. In rev-vdW-DF2, all of them were too strong. RPBE's error is mostly that of NH₃ and two alkanes, which it binds too weakly or not at all. In rev-vdW-DF2, 7 differences between them of over 0.2 eV (0.61 on average) were 25% off, and 100% had the right sign. So rev-vdW-DF2 missed our pass mark (0.2 eV and 25%, with differences under 50% off and 85% right in sign). Trends between faces are barely tested. No measured case had a halogen, a precursor or a large ligand, or was on Mo or a compound.", "A random 75 early fragments were searched again, about three times as hard and from another seed. In rev-vdW-DF2 that found a state over 0.1 eV lower (3% of a mean formation energy) in 6 of them, by at most 0.8 eV. The larger ones among them had had about 50 to 65 starts on PET-MAD, where later ones have 112."], "first_starts_that_became_something_else_on_PET-MAD": {"CCHC*": 4, "cyclo[CCCH]*": 2}, "formation_energy_eV": {"reaction": "3 CH4(g) → CHCC* + 5.5 H2(g)", "rev-vdW-DF2": 4.19, "r²SCAN+rVV10": 4.65, "optB88-vdW": 4.07, "RPBE": 5.11, "range": "1.04 eV, 23% of their mean size (0.58 eV without RPBE)", "signs": "agree"}, "in_rev-vdW-DF2": {"bonded": "C to 2 Al and 1 Sc; C to 1 Sc; C to 1 Al and 1 Sc", "bonds_to_the_slab_Å": {"C1–Al(s)": [2.0, 2.09], "C1–Sc(s)": [2.36], "C2–Sc(s)": [2.27], "C3–Al(s)": [2.05], "C3–Sc(s)": [2.42]}, "own_bonds_Å": {"C1–C2": 1.3, "C2–C3": 1.35, "C3–H4": 1.09}, "bader_charge_e": -2.32, "bader_charges_e": {"C1": -1.18, "C2": -0.46, "C3": -0.76, "H4": 0.07}, "work_function_eV": {"clean": 4.43, "with_it": 4.42}, "d_band_centre_of_the_bonded_atoms_when_clean_eV": 1.95, "largest_move_of_a_slab_atom_Å": 0.18, "wavenumbers_cm-1": "190 283 307 354 377 530 569 617 989 1147 1724 3052", "poses_and_their_eV_above_it_on_the_structures_mesh": [["C to 2 Al and 1 Sc; C to 1 Sc; C to 1 Al and 1 Sc", 0.0], ["C to 2 Al and 1 Sc; C to 1 Sc; C to 1 Al and 1 Sc", 0.09], ["C to 2 Al and 1 Sc; C to 1 Al and 1 Sc (×2)", 0.1], ["C to 2 Al and 1 Sc; C to 1 Al; C to 1 Al and 1 Sc", 0.21], ["C to 2 Al and 1 Sc; C to 1 Al; C to 1 Al and 1 Sc", 0.39]], "structure_Å": "C1 0.00 0.00 1.25; C2 0.43 -1.14 1.70; C3 0.98 -2.38 1.60; H4 1.45 -2.90 2.44; Sc(s) 1.67 -0.88 -0.17; Al(s) -1.44 -0.78 -0.06; Al(s) 0.14 1.67 0.16; Al(s) 0.14 -3.46 0.07"}, "run_times": ["a search for a fragment's poses with the learned potential PET-MAD (68 atoms): 318 s on 16 vCPUs (AMD EPYC).", "relaxations with a learned potential, and not DFT (68 atoms): 16 s on one shared H100.", "rev-vdW-DF2 relaxation of a slab, 6 runs (64 to 68 atoms): 17 to 118 s each on 16 vCPUs (AMD EPYC, Intel Xeon).", "rev-vdW-DF2 single point on a slab, with a search for lower electronic states, 3 runs (64 to 68 atoms): 12 to 195 s each on 16 vCPUs (AMD EPYC, Intel Xeon).", "r²SCAN+rVV10 single point on a slab, with a search for lower electronic states, 2 runs (64 to 68 atoms): 69 to 255 s each on 16 vCPUs (AMD EPYC, Intel Xeon).", "optB88-vdW single point on a slab, with a search for lower electronic states, 2 runs (64 to 68 atoms): 24 to 29 s each on 16 vCPUs (AMD EPYC).", "RPBE single point on a slab, with a search for lower electronic states, 2 runs (64 to 68 atoms): 25 to 68 s each on 16 vCPUs (AMD EPYC, Intel Xeon).", "rev-vdW-DF2 force constants of an adsorbate by finite differences in the DFT code (68 atoms): 263 s on 16 vCPUs (Intel Xeon)."]}